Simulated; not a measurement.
{"formula": "Pb2MnO4", "space_group": "P-42_1c", "property": "the gap and the moments in HISS, a hybrid with two range separations", "method": {"name": "a middle-range hybrid, starting from the crystal as relaxed in r²SCAN+U (U = 1.7 eV on Mn)", "program": "dft", "run_in": "HISS", "in_general": "HISS has exact exchange only at middle range (Lucero et al., 2012). Spin–orbit coupling and zero-point motion are left out. Allowing for those, in our tests it usually beat HSE06 in main-group semiconductors above 1.5 eV (tetrahedral ones mostly within 0.3), copper and silver halides, and wide-gap ionic crystals, though there it stays too narrow. Narrower gaps were too wide, and transition-metal oxides' by up to 3 eV. The DFT code gives the levels and the moments, and our own scripts find the band edges among them.", "caveats": ["Spin–orbit coupling, which is left out, may narrow this gap. In our tests on 186 insulators with lead, pooled over methods from PBE and r²SCAN to hybrids and G₀W₀, it took 0.3 eV off the gap in the median, and up to 1.4.", "The authors of HISS fitted its three parameters partly to the band gaps of a small set of solids, and this crystal may have been among them."]}, "notes": ["The DFT code calculated the crystal as relaxed in r²SCAN+U, with no atom moved and in its magnetic order, in HISS, which has exact exchange only at middle range, on PBE: at most 36%, where two electrons are 0.8 Å apart, and none where they meet or are far apart."], "structure": {"cell": {"a": 12.909, "c": 5.135}, "sites": [["Pb", "8e", 0.0015, 0.3292, 0.2052], ["Pb", "8e", 0.0771, 0.124, 0.7551], ["Mn", "8e", 0.1969, 0.7735, 0.7629], ["O", "8e", 0.0614, 0.7746, 0.9006], ["O", "8e", 0.0862, 0.1889, 0.3444], ["O", "8e", 0.1443, 0.7228, 0.4357], ["O", "8e", 0.1733, 0.2579, 0.9227]], "relaxed_in": "r²SCAN+U (U = 1.7 eV on Mn)", "starting_structure": "a measured one from the Crystallography Open Database"}, "values": {"band_gap_by_HISS_in_eV": 2.86, "excess_of_the_least_direct_gap_over_the_band_gap_by_HISS_in_eV": 0.22}, "notes_on_the_results": {"notes": ["Band gap (HISS): 2.86 eV, indirect. The least direct gap is 3.08 eV. That is in the zone of the magnetic cell, which is twice as large as the crystal's primitive cell and folds its bands. Spin–orbit coupling, which is left out, may narrow this gap. In our tests on 186 insulators with lead, pooled over methods from PBE and r²SCAN to hybrids and G₀W₀, it took 0.3 eV off the gap in the median, and up to 1.4. r²SCAN+U's own gap is 1.68 eV, and its least direct gap is 1.83 eV.", "Moments in HISS: Mn 2.67 (2.61 before) μB, with a net moment of 0.00 μB per formula unit."]}, "run_times": {"this_calculation": ["HISS single point with band energies (112 atoms, 4 k-points, bands at 2 k-points, spin-polarised): 2.1 h on 32 vCPUs (Intel Xeon)."]}}